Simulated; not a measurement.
{"formula": "Mn4Ta2O9", "space_group": "P-3c1", "property": "band gap and magnetic moments under pressure", "method": {"name": "r²SCAN+U (U = 1.7 eV on Mn), from cells of slightly less and more volume with the shape and atoms relaxed, at 0 K", "program": "dft", "known_error": "In our tests of r²SCAN on nine mostly stiff crystals without moments, the gap's dE/d ln V was on average 1.0 eV from the measured one and its dE/dP 7 meV per GPa, though a soft crystal's error per GPa can be many times that, and those tests say nothing of a magnet's slopes."}, "notes": ["The slopes leave out spin–orbit coupling, which can change them.", "The remaining notes are on the crystal's structure and ground state.", "In our tests on oxides of divalent Mn or Ni, the gap in r²SCAN with a U was mostly too narrow, by up to 1.8 eV.", "r²SCAN+U can choose the wrong magnetic order, or give one to a crystal that really has none."], "values": {"gap_slope_with_pressure_meV_per_GPa": -27.0, "gap_slope_with_log_volume_eV": 4.27, "least_direct_gap_slope_with_log_volume_eV": 4.27, "log_moment_slope_with_log_volume": 0.12, "hydrostatic_bulk_modulus_GPa": 158}, "measured": ["Measured: bulk modulus 153.3 GPa (powder, high-pressure synchrotron XRD)."], "structure": {"cell": {"a": 5.324, "c": 14.351}, "sites": [["Mn", "4d", "1/3", "2/3", 0.0185], ["Mn", "4d", "1/3", "2/3", 0.3036], ["Ta", "4c", 0, 0, 0.1432], ["O", "6f", 0.2769, 0, 0.25], ["O", "12g", 0.0274, 0.3353, 0.9139]], "relaxed_in": "r²SCAN+U (U = 1.7 eV on Mn)", "starting_structure": "a calculated one from the Materials Project"}, "ground_state": {"method": "r²SCAN+U", "program": "dft", "energy_above_hull_meV_per_atom": 0, "band_gap_eV": 3.14, "band_gap_with_spin_orbit_eV": 3.11, "magnetic_order": "antiferromagnetic"}, "notes_on_the_results": {"notes": ["With 2% less and more volume (steps of 0.02 in ln V), and the shape and atoms relaxed, in the same magnetic order, the pressure changes by +3.30 and −3.02 GPa, which is a bulk modulus of 158 GPa. Each 1% of volume changes a by 0.30% and c by 0.41%.", "The r²SCAN+U gap changes by −88 meV when squeezed and by +83 meV when stretched, so dE/d ln V is 4.27 eV and dE/dP is −27.0 meV per GPa.", "The gap stays direct, so the least direct gap has nearly the same slope.", "The integral of the spin density's size, which is 1.28 μB per atom, changes by −0.26% when squeezed and by +0.24% when stretched, so d ln m/d ln V is 0.12."]}, "run_times": {"this_property": ["r²SCAN+U relaxation in a fixed cell, 5 runs (30 atoms, 144 k-points, spin-polarised): from 34 s (1 step) to 98 s (5 steps) on 16 vCPUs (AMD EPYC), summing to 5.7 min.", "r²SCAN+U single point with band energies, 3 runs (30 atoms, 144 k-points, bands at 14 k-points, spin-polarised): 32 to 36 s each on 16 vCPUs (AMD EPYC), summing to 1.7 min.", "Together these used 2.0 vCPU-hours."]}}